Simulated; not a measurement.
{"formula": "Rb2SnI3Br", "space_group": "Immm", "property": "effective masses", "method": {"name": "r²SCAN+rVV10 without spin–orbit coupling or phonons, as the bare bands' conductivity masses, averaged over each edge's carriers at 300 K", "program": "The DFT code and BoltzTraP2 26.3.1", "known_error": "In our tests against HSE06 with spin–orbit coupling, r²SCAN's mean masses were 8% off for the electrons of 12 semiconductors and 13% off for the holes of nine, which were mostly too light."}, "notes": ["A carrier's mass is the harmonic mean over directions.", "The distance to the next band is the least at one k-point, among the states within 0.1 eV of the edge.", "Spin–orbit coupling on its heavy atoms can change the masses markedly.", "Values are capped at 50 mₑ. A heavier mass is only rough, and the interpolation's noise can make it far too light.", "Coordinates of k are in the reciprocal axes of the conventional cell.", "The remaining notes are on the crystal's structure and ground state.", "With spin–orbit coupling a gap in r²SCAN+rVV10 is usually too narrow, so it needn't be nearer the real one than the gap without."], "caution": "The crystal's structure or ground state is in some doubt; see the notes after the results.", "values": {"electron_mass_mₑ": 0.15, "electron_masses_by_direction_mₑ": {"along b": 0.054, "along a": 1.0, "along c": "over 50"}, "electron_density_of_states_mass_mₑ": 0.91, "effective_density_of_conduction_states_at_300_K_per_cm3": 2.2e+19, "conduction_bottom_at": "zone-boundary point k = (0.5, 0.5, 0)", "distance_to_the_next_conduction_band_eV": 0.17, "hole_mass_mₑ": 0.13, "hole_masses_by_direction_mₑ": {"along b": 0.071, "along a": 0.12, "along c": "over 50"}, "hole_density_of_states_mass_mₑ": 0.53, "effective_density_of_valence_states_at_300_K_per_cm3": 9.6e+18, "valence_top_at": "zone-boundary point k = (0.5, 0.5, 0)", "distance_to_the_next_valence_band_eV": 1.75}, "structure": {"cell": {"a": 5.724, "b": 6.067, "c": 18.472}, "sites": [["Rb", "4i", 0, 0, 0.3643], ["Sn", "2a", 0, 0, 0], ["I", "2d", 0.5, 0, 0.5], ["I", "4i", 0, 0, 0.1702], ["Br", "2b", 0, 0.5, 0.5]], "relaxed_in": "r²SCAN+rVV10", "starting_structure": "a calculated one from the Alexandria database"}, "ground_state": {"method": "r²SCAN+rVV10", "program": "dft", "energy_above_hull_meV_per_atom": 54, "magnetic_order": "none"}, "notes_on_the_results": {"notes": ["Electrons, whose edge lies at the zone-boundary point k = (0.5, 0.5, 0): 0.054 mₑ along b, 1.01 along a and 78 along c, with a harmonic mean of 0.15. Their density-of-states mass, with all bands and valleys, is 0.91 mₑ. At the edge's own wavevector, the next band lies 0.23 eV higher. Among the states within 0.1 eV of the edge, that vertical distance falls to about 0.17 eV.", "Holes, whose edge lies at the zone-boundary point k = (0.5, 0.5, 0): 0.071 mₑ along b, 0.12 along a and 1000 along c, with a harmonic mean of 0.13. Their density-of-states mass, with all bands and valleys, is 0.53 mₑ. At the edge's own wavevector, the next band lies 1.84 eV lower. Among the states within 0.1 eV of the edge, that vertical distance falls to about 1.75 eV.", "The remaining notes are on the crystal's structure and ground state.", "At its size, the gap in r²SCAN+rVV10 is typically 20 to 40% too narrow, by our tests, and can be under half the real one."]}, "run_times": {"this_property": ["r²SCAN+rVV10 single point with band energies, 2 runs (7 atoms, 32 k-points): 12 s (bands at 1 k-point) and 16 s (bands at 32 k-points) on 4 vCPUs (Intel Xeon).", "r²SCAN+rVV10 single point with band energies, 5 runs (7 atoms, 32 k-points): from 11 s (bands at 124 k-points) to 21 s (bands at 320 k-points) on 16 vCPUs (Intel Xeon), summing to 90 s.", "BoltzTraP2, band interpolation and Boltzmann transport (7 atoms, 3 bands, 652 irreducible k-points): 14 s on 4 vCPUs (AMD EPYC).", "Together these used 27 vCPU-minutes."]}}